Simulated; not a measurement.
{"step": "Ir(EtCp)(chd)* + O* → Ir(cyclo[CH2CHCHCHCHCH])(EtCp)* + OH*", "covered_by": "O*, 14 in the cell, or 7.7 a nm²", "abbreviations": {"EtCp": "ethylcyclopentadienyl, C7H9", "chd": "1,3-cyclohexadiene, C6H8"}, "face": "Ir(211)", "about": "Part of a network of reactions for the thermal atomic layer deposition of Ir on itself. The slab was cut from the crystal at rev-vdW-DF2's lattice (a = 3.859 Å), and is 8.5 Å thick, with its lowest 50% of atoms held. It has (111) terraces three atoms wide, between (100) steps. In rev-vdW-DF2's tests of this slab with Cl, CO and an adatom, a finer k-mesh than the energies' moved an energy of adsorption by up to 0.008 eV (0.4%), a wider cell (where the site was the same) by 0.009 eV (0.5%), and more held layers by 0.02 eV (1.2%), where the percentages are of those energies' mean size.", "method": "Plane-wave PAW DFT in our DFT code. rev-vdW-DF2 made the structures and vibrations, from starts that learned potentials proposed, and r²SCAN+rVV10, optB88-vdW and RPBE are single points on those structures. optB88-vdW is close kin to rev-vdW-DF2, so their agreement shows little. RPBE has no dispersion, so it binds large fragments too weakly, to the slab and to each other. A star marks what is adsorbed. Energies are electronic, with no zero-point energy unless they say so. PET-MAD ran with D3 dispersion. The slab is Ir120, with its lowest 60 atoms held, in a cell of 1.82 nm² by 27.5 Å, with a dipole correction. Its k-mesh is 2×2 shifted for structures and 2×2 shifted for energies, which are extrapolated from a Gaussian smearing of 0.2 eV. Each energy had a search for lower electronic states. rev-vdW-DF2's also tested for a magnet, and the other methods have spin only where it found one. In a bond or a structure the slab's atoms are marked (s) and the layer's (l), and z is from the slab's highest atom under the layer alone. Atoms count as bonded within 1.22 times the sum of their covalent radii plus 0.1 Å, and hollows of different stacking aren't told apart. Wavenumbers are with the slab held still, so by the reduced mass the stretch of a bond to one of its atoms is too low, by up to about half where that atom is much the lighter. The layer is held still too, so the stretch of a heavy atom's bond to one of its light atoms can be several times too low. The layer's copies are spectators, and whatever the equation names is added to them. Every structure has that same count, which stay whole on the slab but are arranged anew, and its energy is taken against the layer alone, as its own search arranged it, which needn't be the lowest way. What is added can squeeze the spectators into the rest of a small cell, which can cost more than on a wide face at this coverage. Only a metal atom that is added, bare or in a complex, may bond to spectators, and not if one of its ligands is their like. Any other bond to one counts as another species, and so as another step. Whether such a layer would form, or last at a process's temperature, isn't tested here. Each reactant and product is at its lowest found, in a cell of its own with the whole layer. But Ir(EtCp)(chd)* was sought by landing the free molecule, so a lower form may lie behind a barrier. A path may pass through such a form, and the values still count from the given one.", "the_layer_alone_in_rev-vdW-DF2": {"copies_by_their_bonds": {"O to 2 Ir": 10, "O to 3 Ir": 4}}, "search": "The learned potential PET-MAD began 18 scans and 40 guesses with the bonds half made, tried tops in 80 further arrangements of the spectators, and refined the lowest. A further search put DFT's top on the clean face among the spectators. DFT tried only the lowest few paths, and a lower one may exist. Moves between sites, of the spectators too, are taken to be faster than the step.", "known_errors": ["Against 15 barriers of small molecules on Ru, Rh, Ir and NiAl, derived from measurements (three are those of functionals that match molecular beams, one of them RPBE), the mean absolute error was 0.41 eV (46% of the mean size) in rev-vdW-DF2, 0.50 (55%) in r²SCAN+rVV10, 0.35 (39%) in optB88-vdW and 0.16 (18%) in RPBE. On average rev-vdW-DF2 put the 7 from the gas 0.56 eV (77%) too low, the 5 splittings on the surface 0.29 eV (31%) too low and the 3 recombinations 0.28 eV (22%) too high. In rev-vdW-DF2, 29 differences between them of over 0.2 eV (0.87 on average) were 58% off, and 86% had the right sign. So rev-vdW-DF2 missed our pass mark (0.2 eV and 25%, with differences under 50% off and 85% right in sign). RPBE met it. Trends between faces are barely tested. No measured case had a halogen, a precursor or a large ligand, or was on Mo or a silicide.", "In all 26 whole reactions that were checked against tabulated enthalpies (of metal halides, carbonyls and RuO₄), all four methods put the way from the gaseous precursor to the film too far uphill, by a mean 1.6 to 1.9 eV a molecule (47% to 57% of the mean size). Their spread doesn't show this error, and how it's shared among the steps is unknown.", "That check is of clean faces. Among spectators only two values were checked, water's binding among O on Ru and CO's barrier to burning among O on Rh (with 0.44 of a layer, against the measured 0.5), and the mean absolute error was 0.18 eV (20% of the mean size) in rev-vdW-DF2, 0.33 (37%) in r²SCAN+rVV10, 0.18 (21%) in optB88-vdW and 0.27 (30%) in RPBE. These are too few for a pass.", "A lower arrangement may exist. A fragment that is no step's reactant has seldom had such a start.", "Of 161 random states and tops on covered faces, a search twice as long from another seed found one lower by over 0.1 eV for 29 (18%), by 1.12 eV at most, and only a higher one for 25. It found one for 1 of the 2 that had none.", "In 14 random cases with no spin in the narrower cells, VASP's r²SCAN+rVV10 gave the saddles' heights over their two ends within 0.008 eV of this program's on average (1.0% of their mean size), and 0.04 eV at worst."], "outcome": "The top is a saddle that was converged on DFT's forces, with a negative curvature along its mode. DFT relaxations from its two sides gave the structures before and after it. Those could stop at 0.05 eV/Å, so either may be a shelf and no true minimum.", "top_above_the_reactants_eV": {"covered": {"rev-vdW-DF2": 1.23, "r²SCAN+rVV10": 1.73, "optB88-vdW": 1.07, "RPBE": 0.7, "range": "1.03 eV, 87% of their mean size (0.66 eV without RPBE)"}, "clean": {"rev-vdW-DF2": 1.86, "r²SCAN+rVV10": 1.92, "optB88-vdW": 1.97, "RPBE": 2.23}}, "rise_of_the_top_from_the_clean_face_eV": {"rev-vdW-DF2": 3.5, "r²SCAN+rVV10": 3.48, "optB88-vdW": 3.25, "RPBE": 4.14, "range": "0.89 eV, 25% of their mean size (0.25 eV without RPBE)", "signs": "agree"}, "rates": {"about": "By transition-state theory, at kT/h over the highest in free energy of the top and the two sides, with no tunnelling, diffusion or count of equivalent paths. Where two fragments meet, a constant is per site, and is to be multiplied by both coverages. The adsorbate's atoms vibrate harmonically on a rigid slab, with imaginary modes and those under 50 cm⁻¹ raised to that, which understates the entropy of what is loosely bound. They leave out the layer's own vibrations and the entropy of its arrangements. The products apart have no energy here, so no rise to them is counted.", "°C": [200, 300, 400], "forward": {"rev-vdW-DF2_zero_point_change_to_the_top_eV": -0.05, "rev-vdW-DF2_prefactor_over_the_top_at_300_°C_per_s": "7.5e+12", "log10_rate_constant_per_s": {"rev-vdW-DF2": [0.3, 2.5, 4.1], "r²SCAN+rVV10": [-5.1, -1.9, 0.3], "optB88-vdW": [2.0, 4.0, 5.3], "RPBE": [5.9, 7.2, 8.0], "range": [11.0, 9.1, 7.7], "range_without_RPBE": [7.1, 5.9, 5.0]}}}, "in_rev-vdW-DF2": {"apart": {"Ir(EtCp)(chd)*": "Ir to 5 Ir; C to 1 Ir (×6); H to 1 Ir", "O*": "O to 3 Ir"}, "along_the_path": {"before": {"eV_against_the_top_on_the_structures_mesh": -0.64, "parting_C24–H26_Å": 1.1, "forming_H26–O32_Å": 2.12, "bonded": "Ir to 5 Ir; C to 1 Ir (×5); O to 3 Ir"}, "top": {"eV_against_the_top_on_the_structures_mesh": 0.0, "parting_C24–H26_Å": 1.23, "forming_H26–O32_Å": 1.38, "bonded": "Ir to 5 Ir; C to 1 Ir (×5); O to 2 Ir"}, "after": {"eV_against_the_top_on_the_structures_mesh": -0.67, "parting_C24–H26_Å": 2.02, "forming_H26–O32_Å": 0.99, "bonded": "Ir to 5 Ir; C to 1 Ir (×5); O to 2 Ir"}}, "at_the_top": {"bonds_to_the_slab_Å": {"Ir1–Ir(s)": [2.59, 2.73, 2.83, 2.84, 2.89], "C9–Ir(s)": [2.28], "C10–Ir(s)": [2.16], "C14–Ir(s)": [2.12], "C16–Ir(s)": [2.16], "C30–Ir(s)": [2.2], "O32–Ir(s)": [2.0, 2.04]}, "own_bonds_Å": {"C2–C6": 1.52, "C6–C9": 1.51, "C9–C10": 1.44, "Ir1–C12": 2.16, "C10–C12": 1.51, "C12–C14": 1.51, "C9–C16": 1.48, "C14–C16": 1.52, "Ir1–C18": 2.16, "Ir1–C20": 2.18, "C18–C20": 1.43, "C20–C22": 1.42, "C22–C24": 1.42, "C24–H26": 1.23, "C24–C27": 1.52, "C18–C30": 1.48, "C27–C30": 1.52}, "bader_charge_e": -0.17, "bader_charges_e": {"Ir1": 0.28, "C2": 0.03, "C6": 0.07, "C9": -0.07, "C10": -0.09, "C12": -0.08, "C14": -0.1, "C16": -0.09, "C18": -0.07, "C20": -0.08, "C22": -0.03, "C24": -0.09, "C27": 0.05, "C30": -0.07, "O32": -0.78}, "work_function_eV": {"the_layer_alone": 6.82, "with_it": 5.11}, "wavenumbers_cm-1": "771i 72 73 83 94 119 125 135 139 144 190 206 219 264 278 284 342 355 374 397 413 431 439 458 471 537 552 581 585 626 642 682 746 752 812 836 842 871 901 901 903 916 931 941 954 960 973 989 1005 1023 1038 1047 1051 1057 1076 1089 1122 1122 1131 1163 1188 1193 1224 1235 1244 1262 1265 1302 1331 1344 1359 1366 1371 1396 1403 1415 1438 1441 1448 1535 2878 2883 2891 2955 2956 3006 3011 3011 3019 3020 3021 3041 3043 3058 3070 3105", "to_the_nearest_spectators_Å": ["H19–O(l) 2.28", "H4–O(l) 2.28", "H31–O(l) 2.31"], "structure_Å": "Ir1 0.00 0.00 0.87; C2 6.37 -1.91 3.03; H3 7.07 -1.57 3.81; H4 6.88 -1.85 2.06; H5 6.15 -2.97 3.22; C6 5.13 -1.04 3.06; H7 5.40 0.02 2.92; H8 4.66 -1.10 4.06; C9 4.01 -1.35 2.10; C10 2.96 -0.39 1.86; H11 3.02 0.59 2.35; C12 1.64 -1.11 1.74; H13 1.27 -1.31 2.77; C14 2.07 -2.47 1.22; H15 1.36 -3.29 1.41; C16 3.48 -2.68 1.73; H17 3.68 -3.53 2.39; C18 -0.33 1.79 2.03; H19 0.33 2.61 1.72; C20 0.17 0.78 2.90; H21 1.21 0.81 3.22; C22 -0.73 -0.15 3.48; H23 -0.33 -1.06 3.93; C24 -2.12 0.12 3.58; H25 -2.63 -0.38 4.42; H26 -2.63 -0.46 2.62; C27 -2.51 1.55 3.28; H28 -3.59 1.66 3.17; H29 -2.20 2.21 4.11; C30 -1.79 2.05 2.03; H31 -1.98 3.11 1.87; O32 -3.19 -0.56 1.36; Ir(s) -0.65 1.40 -1.50; Ir(s) -0.10 -1.26 -1.55; Ir(s) 1.82 0.55 -0.88; Ir(s) -2.62 1.05 0.25; Ir(s) -2.17 -1.63 0.02; Ir(s) 4.11 -0.38 0.03; Ir(s) 2.35 -2.22 -0.87; Ir(s) 4.69 -3.07 -0.01; O(l) 1.14 4.47 0.69; O(l) 8.09 -2.36 0.18; O(l) -3.27 4.96 1.36"}}, "notes": ["Some of the clean face's values are from a cell of another width.", "The two faces' tops are bound in unlike ways, so their difference includes a change of path."], "doubts": ["Some of these results are doubtful; see the notes after them."], "notes_on_the_results": {"doubts": ["Ir(EtCp)(chd)* has a ring that lies on the surface, and holds its Ir by only one carbon, so it's well on the way to splitting.", "Ir(EtCp)(chd)* on the clean face has a ring that lies on the slab, and holds its Ir by only one carbon, so it's well on the way to splitting."]}, "run_times": ["a search for a fragment's layers with the learned potential PET-MAD (158 atoms): 4,424 s on 16 vCPUs (AMD EPYC).", "anneals by molecular dynamics, and relaxations with a learned potential, and not DFT (134 atoms): 85 s on one shared H100.", "relaxations with a learned potential, and not DFT (134 atoms): 1 s on one shared H100.", "rev-vdW-DF2 relaxation of a slab in our DFT code, 4 runs (134 atoms): 183 to 268 s each on 16 vCPUs (AMD EPYC, Intel Xeon).", "rev-vdW-DF2 single point on a slab in our DFT code, with a search for lower electronic states, 4 runs (134 to 166 atoms): 111 to 935 s each on 16 vCPUs (AMD EPYC, Intel Xeon).", "a search for a fragment's poses with the learned potential PET-MAD (151 atoms): 2,101 s on 16 vCPUs (AMD EPYC).", "a search for a step's saddles with the learned potential PET-MAD, 3 runs (152 to 166 atoms): 1,051 to 4,344 s each on 16 vCPUs (AMD EPYC).", "a search for a fragment's poses among spectators with the learned potential PET-MAD (165 atoms): 1,675 s on 16 vCPUs (AMD EPYC).", "rev-vdW-DF2 search for a saddle and its ends in our DFT code, with the learned potential PET-MAD choosing the steps, 2 runs (166 atoms): 2,831 to 4,099 s each on 16 vCPUs (AMD EPYC).", "r²SCAN+rVV10 single point on a slab in our DFT code, with a search for lower electronic states, 2 runs (134 to 166 atoms): 823 to 859 s each on 16 vCPUs (Intel Xeon).", "optB88-vdW single point on a slab in our DFT code, with a search for lower electronic states, 2 runs (134 to 166 atoms): 299 to 332 s each on 16 vCPUs (Intel Xeon).", "RPBE single point on a slab in our DFT code, with a search for lower electronic states, 2 runs (134 to 166 atoms): 112 to 224 s each on 16 vCPUs (AMD EPYC, Intel Xeon).", "rev-vdW-DF2 force constants of an adsorbate by finite differences in our DFT code, 6 runs (166 atoms): 1,396 to 4,668 s each on 16 vCPUs (AMD EPYC, Intel Xeon)."]}